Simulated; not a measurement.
{"formula": "CH5N5O6PbS", "space_group": "P-1", "property": "band gap", "method": {"name": "HSE06, without phonons or spin–orbit coupling, but for the values that name the coupling", "program": "dft", "known_error": "In our tests on 150 semiconductors to which it gave 1 to 4 eV, HSE06 missed the measured gap by 0.3 eV on average, and was up to about 1 eV too narrow in ionic ones."}, "notes": ["The change that spin–orbit coupling makes to the gap is from HSE06 made self-consistent with it.", "Coordinates of k are in the reciprocal axes of the conventional cell."], "values": {"band_gap_eV": 3.95, "gap_type": "indirect", "valence_top_at": "zone-boundary point k = (0.5, 0.5, 0.5)", "conduction_bottom_at": "Γ", "least_direct_gap_eV": 4.12, "least_direct_gap_at": "zone-boundary point k = (0.5, 0.5, 0.5)", "band_gap_with_spin_orbit_eV": 3.97, "least_direct_gap_with_spin_orbit_eV": 4.1}, "structure": {"cell": {"a": 5.226, "b": 7.063, "c": 12.339, "alpha": 75.2, "beta": 89.13, "gamma": 79.36}, "sites": [["Pb", "2i", 0.1538, 0.5018, 0.3141], ["C", "2i", -0.0023, 0.7892, 0.8519], ["N", "2i", 0.0047, 0.1658, 0.3464], ["N", "2i", 0.086, 0.8691, 0.7515], ["N", "2i", 0.0968, 0.8256, 0.9408], ["N", "2i", 0.3868, 0.2018, 0.551], ["N", "2i", 0.3925, 0.2952, 0.8106], ["H", "2i", 0.043, 0.7584, 0.0177], ["H", "2i", 0.1465, 0.8258, 0.6008], ["H", "2i", 0.1513, 0.05, 0.3824], ["H", "2i", 0.2254, 0.9187, 0.9336], ["H", "2i", 0.225, 0.9552, 0.7436], ["S", "2i", 0.2411, 0.3524, 0.1302], ["O", "2i", 0.1437, 0.2541, 0.546], ["O", "2i", 0.2023, 0.2128, 0.8422], ["O", "2i", 0.3511, 0.4601, 0.7353], ["O", "2i", 0.3844, 0.779, 0.1512], ["O", "2i", 0.4865, 0.7491, 0.5368], ["O", "2i", 0.5029, 0.1032, 0.6406]], "relaxed_in": "r²SCAN+rVV10", "starting_structure": "a calculated one from the Materials Cloud three-dimensional crystals database, as copied in the data set Massive Atomic Diversity"}, "ground_state": {"method": "r²SCAN+rVV10", "program": "dft", "energy_above_hull_meV_per_atom": 519, "band_gap_eV": 2.99, "band_gap_with_spin_orbit_eV": 3.02, "magnetic_order": "none"}, "run_times": {"this_property": ["HSE06 single point with band energies (38 atoms, 30 k-points, bands at 6 k-points): 34 s on 32 vCPUs (Intel Xeon).", "HSE06 single point with band energies (38 atoms, 12 k-points, bands at 1 k-point): 20 s on 16 vCPUs (Intel Xeon).", "HSE06+SOC single point with band energies (38 atoms, 12 k-points, bands at 1 k-point): 75 s on 32 vCPUs (Intel Xeon).", "Together these used 63 vCPU-minutes."]}}